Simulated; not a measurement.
{"formula": "KGaPaBr6", "space_group": "P-31c", "property": "electric field gradients and quadrupole couplings", "method": {"name": "r²SCAN+rVV10", "program": "dft", "known_error": "In our tests on 74 crystals, none a known magnet or with a U, 83 quadrupole couplings lay typically 10% from the measured ones, but small ones can be far off, and in four salts with nearly degenerate d orbitals Fe's Mössbauer splittings were mostly 1.6 to 3 times too large."}, "notes": ["The gradients are for atoms at rest. Vzz is the tensor's principal value of largest size. A coupling is the size of eQVzz/h, for the isotope's tabulated quadrupole moment Q (Stone, IAEA, INDC(NDS)-0833, 2021).", "Spin–orbit coupling is left out, which can move the gradients at and beside Pa. In our tests it moved some heavy elements' by next to nothing, and Bi's in Bi₂Se₃ by over half.", "The gradients are those of the magnetic state, whose order, uneven filling of the orbitals or slight distortion can give a site a gradient or an asymmetry that the structure's symmetry forbids. Where it makes a site's atoms differ, the largest is given. An NQR line leaves out the hyperfine field of that order, which would split it.", "The remaining notes are on the crystal's structure and ground state.", "Few compounds of Pa have been made, so a missing competing phase is likelier than usual.", "A partly filled 5f shell has several states in r²SCAN, and a calculation can end in one that is up to 0.1 eV per atom above the lowest, with another gap and another ranking of the magnetic orders.", "r²SCAN puts the filled 5f levels of protactinium too high and the empty ones too low, so the real gap may be much wider than r²SCAN's, as it was by 1.5 to 2 eV in our tests of three dioxides.", "With spin–orbit coupling a gap in r²SCAN+rVV10 is usually too narrow, so it needn't be nearer the real one than the gap without.", "r²SCAN+rVV10 can choose the wrong magnetic order, or give one to a crystal that really has none."], "caution": "The crystal's structure or ground state is in some doubt; see the notes after the results.", "values": {"sites": {"K": {"Vzz_1e21_V_per_m2": 0.44, "asymmetry": 0.0, "isotope": "39K", "quadrupole_coupling_size_MHz": 0.642, "highest_NQR_line_MHz": 0.321}, "Ga": {"Vzz_1e21_V_per_m2": 0.48, "asymmetry": 0.0, "isotope": "69Ga", "quadrupole_coupling_size_MHz": 1.97, "highest_NQR_line_MHz": 0.987}, "Pa": {"Vzz_1e21_V_per_m2": null}, "Br": {"Vzz_1e21_V_per_m2": -7.69, "asymmetry": 0.56, "Vzz_axis": "at 86° to its shortest bond (to Pa)", "isotope": "79Br", "quadrupole_coupling_size_MHz": 57.4, "highest_NQR_line_MHz": 30.1}}}, "structure": {"cell": {"a": 7.689, "c": 13.044}, "sites": [["K", "2b", 0, 0, 0], ["Ga", "2c", "1/3", "2/3", 0.25], ["Pa", "2d", "2/3", "1/3", 0.25], ["Br", "12i", 0.0257, 0.3743, 0.6278]], "relaxed_in": "r²SCAN+rVV10", "starting_structure": "a calculated one from the Alexandria database"}, "ground_state": {"method": "r²SCAN+rVV10", "program": "dft", "energy_above_hull_meV_per_atom": 53, "magnetic_order": "ferromagnetic", "kind_of_order_is_decided_in_this_method": false}, "notes_on_the_results": {"notes": ["In 10²¹ V/m², Vzz comes out as +3.57 (asymmetry 0.00) at Pa. That isn't given as a value, since the f shell may be partly filled, and this calculation can't be relied on for which of its orbitals are filled.", "By Löwdin's projections, Br's p orbital along the axis of Vzz holds 1.85 electrons, and the two across it 1.75 each on average. These counts move charge from anions to cations, so they compare only between sites with like neighbours, and to about 0.03 electron. In our tests an imbalance of under 0.2 electron followed the gradient poorly.", "The remaining notes are on the crystal's structure and ground state.", "The ground state's moments on protactinium are the spins alone, without the orbital moments that spin–orbit coupling brings. The real moments on protactinium, and their order, may be quite different, or they may vanish.", "The magnetic order is undecided, since the lowest states are too close to rank with confidence. The spins lie 7.7 Å or more apart and hardly couple, so they would be paramagnetic at all but the lowest temperatures."]}, "run_times": {"this_property": ["r²SCAN+rVV10 single point with electric field gradients (18 atoms, 75 k-points, spin-polarised): 41 s on 16 vCPUs (Intel Xeon).", "r²SCAN+rVV10 single point (18 atoms, 75 k-points, spin-polarised): 41 s on 16 vCPUs (Intel Xeon).", "Together these used 22 vCPU-minutes."]}}